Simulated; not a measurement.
{"formula": "Ba3Ru2TaO9", "space_group": "P6_3/mmc", "property": "band gap", "method": {"name": "HSE06, without phonons or spin–orbit coupling", "program": "dft", "known_error": "We have no test on such magnets, and in our tests on 44 magnetic insulators of 3d metals HSE06 missed the measured gap by 0.7 eV on average."}, "notes": ["The least direct gap is taken within one spin.", "In our tests on eight semiconductors of Ru or Ir, HSE06's gaps were 0.3 eV wider than measured on average, and r²SCAN's were the nearer in six.", "HSE06's band edges were sought on its k-mesh, at points where the ground state's bands lie at or near their edges, and where its own levels pointed to a narrower gap. So a place that symmetry doesn't fix is usually taken from those bands, and is only rough.", "HSE06 with spin–orbit coupling isn't set up here for magnets.", "Spin–orbit coupling, which is left out, may change this gap.", "An atomic sphere holds only a third to three quarters of a 4d or 5d ion's spin.", "Coordinates of k are in the reciprocal axes of the conventional cell.", "The remaining notes are on the crystal's structure and ground state.", "Without a U, r²SCAN can turn an insulating oxide or halide with moments into a metal.", "r²SCAN can give a metal moments that are too large, or that the real one lacks, and can choose the wrong order."], "caution": "Some of these results are doubtful; see the notes after them.", "structure": {"cell": {"a": 5.753, "c": 14.173}, "sites": [["Ba", "2b", 0, 0, 0.25], ["Ba", "4f", "1/3", "2/3", 0.0945], ["Ru", "4f", "1/3", "2/3", 0.6636], ["Ta", "2a", 0, 0, 0], ["O", "6h", 0.5084, 0.0168, 0.25], ["O", "12k", 0.1639, 0.3278, 0.5802]], "relaxed_in": "r²SCAN", "starting_structure": "a guess, made by putting other elements into another crystal's structure, and relaxing or resizing it with learned potentials"}, "values": {"band_gap_eV": 1.07, "gap_type": "between opposite spins", "valence_top_at": "M", "conduction_bottom_at": "near k = (0.15, 0.08, 0)", "least_direct_gap_eV": 1.24, "least_direct_gap_at": "near k = (0.15, 0.15, 0)", "band_gap_with_spin_orbit_eV": null, "sizes_of_the_largest_moments_within_atomic_spheres_μB": {"Ru": 0.82, "O": 0.1}}, "ground_state": {"method": "r²SCAN", "program": "dft", "energy_above_hull_meV_per_atom": 0, "band_gap_eV": 0.0, "band_gap_with_spin_orbit_eV": 0.0, "magnetic_order": "ferromagnetic", "kind_of_order_is_decided_in_this_method": false}, "notes_on_the_results": {"notes": ["The valence top is in the majority spin, and the conduction bottom in the other.", "HSE06's state is the lower of two that were found with the d or f orbitals filled differently, by 17 meV per atom.", "HSE06 can hold up moments and open a false gap in a compound of a 4d or 5d metal that is really a metal, as many ruthenates and molybdates are.", "The structure was relaxed as a metal's, since r²SCAN leaves it no gap.", "The remaining notes are on the crystal's structure and ground state.", "The magnetic order is undecided, since the lowest states are too close to rank with confidence.", "The Ru ions lie on a symmetry axis and, by a rough count from the net moment, may have their d level partly filled, and no run started from a Jahn–Teller distortion that alternates from ion to ion. So r²SCAN could have missed a gap that needs such a distortion, or an order of the orbitals or charges."]}, "run_times": {"this_property": ["HSE06 single point with band energies, 4 runs (30 atoms, 50 k-points, spin-polarised): from 7.0 min (bands at 8 k-points) to 39 min (bands at 21 k-points) on 32 vCPUs (AMD EPYC), summing to 1.8 h.", "PBEsol+U single point, 3 runs (30 atoms, 9 k-points, spin-polarised): 13 to 31 s each on 4 vCPUs (AMD EPYC), summing to 74 s.", "PBEsol+U search for the lowest filling of the orbitals (30 atoms, 9 k-points, spin-polarised, light settings): 13 min on 4 vCPUs (AMD EPYC).", "PBEsol+U single point (30 atoms, 9 k-points, spin-polarised): 3.2 min on 4 vCPUs (AMD EPYC).", "Together these used 59 vCPU-hours."]}}